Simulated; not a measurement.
{"formula": "TlCo2Se2", "space_group": "I4/mmm", "property": "orbital make-up of the electronic states", "method": {"name": "r²SCAN, with Löwdin's projections of the states", "program": "our DFT code", "known_error": "In our tests on 61 crystals, our DFT code and VASP agreed within 0.05 eV on a centre and 1 point on a share nine times in ten, but another choice of orbitals often changes a share by 10 to 60% of itself, and typically moves a centre by 0.1 eV, or by 0.3 for an early metal's d and 0.7 for a metal's p."}, "notes": ["Our DFT code projects the states on free atoms' orbitals, made orthogonal by Löwdin's method, and our own script averages over energy, so counts and shares are approximate.", "A shell's centre is the mean energy of the middle 80% of its filled states, over all its element's atoms, and its marks are the means around their 10% and 90% points. Its count includes its share of the bonds, so a formally empty shell has one too.", "Energies are from the valence-band top, and states are counted down to −12 eV, or −17 for Tl 6s, Tl 6p and Se 4p. A shell may have gaps between its marks, so its centre is a mean and needn't be a level. Weight in a distant band can pull a mark far out, and the centre too.", "The shares of the highest filled and the lowest empty state are means over any states that are degenerate with them. Those within 0.3 eV can differ, since a flatter band nearby can outweigh that state.", "The rest of the states lies in shells that aren't named, such as most elements' outer s, or in no orbital, as between the atoms. Most metals' empty p shells aren't projected on, so their neighbours' counts and shares take in part of that weight.", "These states are calculated without spin–orbit coupling, which would split Se 4p and Tl 6p, and could mix or swap the make-up of the band edges.", "The remaining notes are on the crystal's structure and ground state.", "r²SCAN's large moments can open a gap in a chalcogenide or pnictide of Fe, Co or Ni that is really a metal, as FeSe is, though a real gap may also be over twice as wide.", "r²SCAN can choose the wrong magnetic order, or give one to a crystal that really has none.", "r²SCAN puts the magnetic metals Cr, Fe and Co too low in energy beside many of their compounds, so this crystal's energy above the hull may be too high."], "caution": "The crystal's structure or ground state is in some doubt; see the notes after the results.", "structure": {"cell": {"a": 3.776, "c": 14.705}, "sites": [["Tl", "2a", 0, 0, 0], ["Co", "4d", 0, 0.5, 0.25], ["Se", "4e", 0, 0, 0.3539]], "relaxed_in": "r²SCAN", "starting_structure": "a measured one from the Crystallography Open Database"}, "values": {"filled_shells": {"Tl 6s": {"electrons_per_atom": 1.9, "centre_eV": -5.75, "lower_mark_eV": -7.5, "upper_mark_eV": -3.2}, "Tl 6p": {"electrons_per_atom": 1.0, "centre_eV": null, "lower_mark_eV": null, "upper_mark_eV": -1.0}, "Co 3d": {"electrons_per_atom": 7.7, "centre_eV": -2.54, "lower_mark_eV": -4.7, "upper_mark_eV": -0.7}, "Se 4p": {"electrons_per_atom": 4.7, "centre_eV": -4.09, "lower_mark_eV": -6.3, "upper_mark_eV": -1.2}}, "shares_within_0.3_eV_of_the_valence_band_top_percent": {"Co 3d": 76, "Se 4p": 15, "Tl 6p": 2, "Tl 6s": 1, "the rest": 6}, "shares_within_0.3_eV_of_the_conduction_band_bottom_percent": {"Co 3d": 68, "Tl 6p": 16, "Se 4p": 10, "Tl 6s": 1, "the rest": 5}, "shares_of_the_highest_filled_state_percent": {"Co 3d": 46, "Se 4p": 32, "Tl 6s": 7, "Tl 6p": 3, "the rest": 12}, "shares_of_the_lowest_empty_state_percent": {"Co 3d": 62, "Tl 6p": 23, "Se 4p": 6, "the rest": 8}}, "ground_state": {"method": "r²SCAN", "program": "our DFT code", "energy_above_hull_meV_per_atom": 46, "magnetic_order": "antiferromagnetic"}, "notes_on_the_results": {"notes": ["Part of Tl 6p lies far down, among the s bands, which pull its lower mark down to −14.3 eV, and can pull its centre too, which comes out at −5.67 eV, so neither is given as a value.", "The remaining notes are on the crystal's structure and ground state.", "Its volume ends 6% larger and its cell's c ends 9% longer than in the measured structure from which it began, which is beyond the usual error.", "In its magnetic order, a distortion shifts atoms by up to 0.08 Å, which is averaged out in the structure that is given."]}, "run_times": {"this_property": ["Our DFT code, r²SCAN single point with density of states (20 atoms, 108 k-points, 726-point k-mesh for the density of states, spin-polarised): 1.9 min on 16 vCPUs (AMD EPYC)."]}}